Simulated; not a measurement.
{"formula": "Nb4GeC2As", "space_group": "P-6m2", "property": "Bader charges", "method": {"name": "r²SCAN, with Bader's analysis of the density", "program": "our DFT code", "known_error": "In our tests on over 100 crystals, our DFT code's and VASP's mean charges of an element differed by 0.01 e in the median, and by about 0.3 e at most, in perchlorates, where our DFT code's match a calculation with all the electrons."}, "notes": ["Sites are numbered by element in the order of the structure's list, and are given only where an element's atoms differ by 0.05 e or more.", "A Bader charge is not an oxidation state: in a salt it's usually smaller, and in an alloy it also counts how the atoms share the space.", "Our own script averages the atoms' charges, and gives any maximum of the density on a bond between two like atoms of a non-metal or metalloid to those atoms.", "Electrons between the atoms, as in an electride, count as an atom's unless the density has a maximum there."], "values": {"mean_charges_e": {"Nb": 1.45, "Ge": -0.94, "C": -1.86, "As": -1.12}, "charges_of_unlike_sites_e": {"Nb1": 1.49, "Nb2": 1.41}, "mean_basin_volumes_Å3": {"Nb": 12.7, "Ge": 20.1, "C": 11.9, "As": 20.1}}, "structure": {"cell": {"a": 3.312, "c": 12.1}, "sites": [["Nb", "2g", 0, 0, 0.347], ["Nb", "2h", "1/3", "2/3", 0.1586], ["Ge", "1a", 0, 0, 0], ["C", "2i", "2/3", "1/3", 0.2517], ["As", "1d", "1/3", "2/3", 0.5]], "relaxed_in": "r²SCAN", "starting_structure": "a calculated one from the Open Quantum Materials Database"}, "ground_state": {"method": "r²SCAN", "program": "our DFT code", "energy_above_hull_meV_per_atom": 3, "magnetic_order": "none"}, "run_times": {"this_property": ["Our DFT code, r²SCAN single point with Bader charges (8 atoms, 900 k-points): 29 s on 4 vCPUs (AMD EPYC)."]}}